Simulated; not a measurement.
{"formula": "Zr4Ni2In5", "space_group": "P2/m", "property": "electric field gradients and quadrupole couplings", "method": {"name": "r²SCAN", "program": "our DFT code", "known_error": "In our tests on 74 crystals, 83 quadrupole couplings of various elements lay typically 10% from the measured ones, and within 25% four times in five, though small ones can be far off."}, "notes": ["The gradients are for atoms at rest. Vzz is the tensor's principal value of largest size. A coupling is the size of eQVzz/h, for the isotope's tabulated quadrupole moment Q (Stone, IAEA, INDC(NDS)-0833, 2021). A site's number counts its element's sites in the structure's order.", "Spin–orbit coupling is left out, which can move the gradients at and beside In. In our tests it moved some heavy elements' by next to nothing, and Bi's in Bi₂Se₃ by over half.", "The gradient at Ni is less sure than the known error says. In our repeats of gradients over 0.3 × 10²¹ V/m² that passed our other checks, our DFT code's and VASP's sizes differed by over a quarter at 17 of 48 sites of Ni and 12 of 44 of Ir, against 4% of all others."], "caution": "Some of these results are doubtful; see the notes after them.", "values": {"sites": {"Zr1": {"Vzz_1e21_V_per_m2": -3.69, "asymmetry": 0.84, "isotope": "91Zr", "quadrupole_coupling_size_MHz": 15.7, "highest_NQR_line_MHz": 4.27}, "Zr2": {"Vzz_1e21_V_per_m2": 5.52, "asymmetry": 0.87, "isotope": "91Zr", "quadrupole_coupling_size_MHz": 23.5, "highest_NQR_line_MHz": 6.35}, "Ni": {"Vzz_1e21_V_per_m2": -4.12, "asymmetry": 0.76, "isotope": "61Ni", "quadrupole_coupling_size_MHz": 16.2, "highest_NQR_line_MHz": 8.81}, "In1": {"Vzz_1e21_V_per_m2": -16.2, "asymmetry": 0.61, "Vzz_axis": "at 59° to its shortest bond (to In)", "isotope": "115In", "quadrupole_coupling_size_MHz": 302, "highest_NQR_line_MHz": 48.8}, "In2": {"Vzz_1e21_V_per_m2": -9.97, "asymmetry": 0.26, "Vzz_axis": "at 19° to its shortest bond (to Ni)", "isotope": "115In", "quadrupole_coupling_size_MHz": 186, "highest_NQR_line_MHz": 30.8}, "In3": {"Vzz_1e21_V_per_m2": -8.95, "asymmetry": 0.22, "Vzz_axis": "at 13° to its shortest bond (to Ni)", "isotope": "115In", "quadrupole_coupling_size_MHz": 167, "highest_NQR_line_MHz": 27.7}}}, "structure": {"cell": {"a": 7.465, "b": 3.336, "c": 9.004, "beta": 94.53}, "sites": [["Zr", "2m", 0.2934, 0, 0.5619], ["Zr", "2m", 0.3146, 0, 0.1556], ["Ni", "2n", 0.4262, 0.5, 0.3709], ["In", "1b", 0, 0.5, 0], ["In", "2n", 0.041, 0.5, 0.3328], ["In", "2n", 0.3441, 0.5, 0.8581]], "relaxed_in": "r²SCAN", "starting_structure": "a calculated one, made by putting other elements into a structure from the Materials Project or the Crystallography Open Database and relaxing it with the learned potential PET-OMat"}, "ground_state": {"method": "r²SCAN", "program": "our DFT code", "energy_above_hull_meV_per_atom": 13, "magnetic_order": "none"}, "notes_on_the_results": {"notes": ["By Löwdin's projections, In1's p orbital along the axis of Vzz holds 0.88 electrons, and the two across it 0.66 each on average; In2's p orbital along the axis of Vzz holds 0.90 electrons, and the two across it 0.72 each on average; In3's p orbital along the axis of Vzz holds 0.87 electrons, and the two across it 0.74 each on average. These counts move charge from anions to cations, so they compare only between sites with like neighbours, and to about 0.03 electron. In our tests such counts followed large changes of a gradient, but not always those of about 10%.", "At Zr1, Zr2 and Ni, a coarser mesh of k-points may change the gradient by up to a quarter, or by 0.04 × 10²¹ V/m² where it is small.", "Where the asymmetry is near 1, Vzz's sign and axis say little."]}, "run_times": {"this_property": ["Our DFT code, r²SCAN single point with electric field gradients, 2 runs (11 atoms): 17 s (400 k-points) and 30 s (840 k-points) on 16 vCPUs (AMD EPYC).", "Our DFT code, r²SCAN single point (11 atoms, 400 k-points): 24 s on 16 vCPUs (AMD EPYC).", "Together these used 19 vCPU-minutes."]}}